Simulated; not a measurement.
{"formula": "C2H5AgN2O5", "space_group": "P2_1/c", "property": "orbital make-up of the electronic states", "method": {"name": "r²SCAN+rVV10, with Löwdin's projections of the states", "program": "our DFT code", "known_error": "In our tests on 61 crystals, our DFT code and VASP agreed within 0.05 eV on a centre and 1 point on a share nine times in ten, but another choice of orbitals often changes a share by 10 to 60% of itself, and typically moves a centre by 0.1 eV, or by 0.3 for an early metal's d and 0.7 for a metal's p."}, "notes": ["Our DFT code projects the states on free atoms' orbitals, made orthogonal by Löwdin's method, and our own script averages over energy, so counts and shares are approximate.", "A shell's centre is the mean energy of the middle 80% of its filled states, over all its element's atoms, and its marks are the means around their 10% and 90% points. Its count includes its share of the bonds, so a formally empty shell has one too.", "What a shell has below the lowest energy that is counted, as in the 2s bands of N, O and F, is left out, so its count can be short.", "Energies are from the valence-band top, and states are counted down to −12 eV. A shell may have gaps between its marks, so its centre is a mean and needn't be a level. Weight in a distant band can pull a mark far out, and the centre too.", "The shares of the highest filled and the lowest empty state are means over any states that are degenerate with them. Those within 0.3 eV can differ, since a flatter band nearby can outweigh that state.", "The rest of the states lies in shells that aren't named, such as most elements' outer s, or in no orbital, as between the atoms. Most metals' empty p shells aren't projected on, so their neighbours' counts and shares take in part of that weight.", "The remaining notes are on the crystal's structure and ground state.", "r²SCAN+rVV10 puts Cu's and Ag's filled d levels too high, so such a compound's gap is typically 0.8 to 1.5 eV too narrow, and can close."], "structure": {"cell": {"a": 5.503, "b": 19.049, "c": 5.261, "beta": 100.06}, "sites": [["Ag", "4e", 0.1722, 0.0168, 0.3527], ["C", "4e", 0.3403, 0.5729, 0.3658], ["C", "4e", 0.4668, 0.1142, 0.9558], ["O", "4e", 0.0244, 0.1389, 0.581], ["O", "4e", 0.1331, 0.5642, 0.4298], ["O", "4e", 0.1932, 0.7083, 0.1964], ["O", "4e", 0.208, 0.211, 0.358], ["O", "4e", 0.4093, 0.547, 0.1686], ["N", "4e", 0.0131, 0.1867, 0.4139], ["N", "4e", 0.4249, 0.6594, 0.7233], ["H", "4e", 0.339, 0.7025, 0.6302], ["H", "4e", 0.2888, 0.6347, 0.8031], ["H", "4e", 0.3406, 0.0772, 0.8421], ["H", "4e", 0.3593, 0.1467, 0.0657], ["H", "4e", 0.4401, 0.1771, 0.6273]], "relaxed_in": "r²SCAN+rVV10", "starting_structure": "a measured one from the Crystallography Open Database"}, "values": {"filled_shells": {"Ag 4d": {"electrons_per_atom": 9.9, "centre_eV": -2.06, "lower_mark_eV": -3.5, "upper_mark_eV": -0.9}, "C 2p": {"electrons_per_atom": 2.3, "centre_eV": -6.45, "lower_mark_eV": -9.3, "upper_mark_eV": -3.4}, "O 2p": {"electrons_per_atom": 4.6, "centre_eV": -4.05, "lower_mark_eV": -8.7, "upper_mark_eV": -1.2}, "N 2p": {"electrons_per_atom": 2.8, "centre_eV": -8.19, "lower_mark_eV": -9.4, "upper_mark_eV": -5.6}, "H 1s": {"electrons_per_atom": 0.5, "centre_eV": -7.07, "lower_mark_eV": -9.7, "upper_mark_eV": -4.3}}, "shares_within_0.3_eV_of_the_valence_band_top_percent": {"Ag 4d": 60, "O 2p": 35, "C 2p": 1, "the rest": 3}, "shares_within_0.3_eV_of_the_conduction_band_bottom_percent": {"O 2p": 40, "N 2p": 26, "Ag 4d": 4, "H 1s": 3, "C 2p": 2, "the rest": 26}, "shares_of_the_highest_filled_state_percent": {"Ag 4d": 59, "O 2p": 36, "C 2p": 1, "the rest": 2}, "shares_of_the_lowest_empty_state_percent": {"O 2p": 33, "N 2p": 22, "Ag 4d": 5, "H 1s": 3, "C 2p": 1, "the rest": 35}}, "ground_state": {"method": "r²SCAN+rVV10", "program": "our DFT code", "energy_above_hull_meV_per_atom": 376, "magnetic_order": "none"}, "notes_on_the_results": {"notes": ["The remaining notes are on the crystal's structure and ground state.", "Its volume ends 6% smaller than in the measured structure from which it began. The calculation leaves out thermal and zero-point expansion."]}, "run_times": {"this_property": ["Our DFT code, r²SCAN+rVV10 single point with density of states (60 atoms, 75 k-points, 330-point k-mesh for the density of states): 1.7 min on 16 vCPUs (AMD EPYC)."]}}